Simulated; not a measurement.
{"material": "amorphous Ta₇₅La₂₅ oxide", "nominal_atomic_percent": {"La": 7.69, "O": 69.23, "Ta": 23.08}, "how_its_cells_were_made": "The learned potential PET-MAD-S 1.6 cooled 6 melts of about 104 atoms (starting temperature 3900 to 4400 K) at 86 to 96 K/ps, with its pressure corrected to DFT's, to 45% of their starting temperature, and then to 300 K in a few ps. VASP, in r²SCAN+rVV10 without spin, then relaxed each glass's atoms and volume at 0 K. Springs kept the hot anions from pairing. So fast a quench leaves more disorder than a real glass has, and the composition may really crystallise or unmix.", "cell": "Number 5 of 6. One cell's values scatter about the glass's.", "atoms_in_the_cell": {"La": 8, "O": 72, "Ta": 24}, "structure": {"method": "A learned potential's quench, last relaxed in r²SCAN+rVV10 by our DFT code.", "cubic_cell_side_angstrom": 11.201, "positions_angstrom": {"La": [[9.27, 8.99, 10.64], [8.64, 10.16, 6.42], [10.64, 5.57, 2.29], [4.79, 10.31, 7.76], [0.82, 2.28, 3.66], [10.42, 6.25, 7.18], [5.52, 10.63, 0.76], [1.19, 9.18, 2.61]], "O": [[5.46, 1.24, 4.22], [3.67, 5.17, 7.52], [6.16, 10.95, 9.62], [1.67, 11.13, 4.58], [1.52, 0.33, 7.28], [3.9, 10.06, 5.1], [4.28, 8.64, 10.96], [4.61, 1.6, 0.75], [1.59, 8.48, 4.84], [3.33, 10.79, 9.55], [6.53, 7.41, 3.52], [1.37, 5.47, 9.16], [3.45, 2.67, 8.29], [10.24, 7.07, 0.5], [6.95, 8.39, 10.79], [9.02, 11.17, 8.98], [9.78, 3.27, 2.39], [4.31, 4.26, 1.84], [0.67, 10.65, 10.43], [8.32, 5.86, 3.08], [2.84, 10.26, 1.19], [6.1, 6.17, 6.08], [3.0, 3.57, 10.78], [1.14, 8.41, 0.43], [5.35, 9.72, 3.0], [7.98, 1.45, 2.4], [10.37, 9.82, 1.7], [6.22, 8.8, 5.95], [10.91, 9.52, 6.51], [8.39, 9.63, 3.87], [10.14, 0.74, 3.66], [6.78, 0.6, 7.27], [2.2, 7.94, 9.49], [7.82, 10.26, 1.09], [4.44, 1.05, 6.43], [2.73, 9.04, 7.32], [0.2, 4.94, 11.2], [1.51, 6.8, 6.96], [0.17, 5.73, 5.07], [10.28, 3.04, 5.0], [5.77, 6.29, 1.0], [10.16, 7.68, 3.35], [9.8, 4.57, 8.83], [1.46, 1.71, 1.08], [2.47, 6.25, 0.64], [3.17, 1.73, 3.1], [8.03, 0.95, 5.2], [0.99, 2.08, 9.45], [6.68, 6.3, 9.25], [7.98, 8.65, 8.13], [9.84, 0.93, 0.88], [3.74, 7.06, 5.9], [4.02, 6.13, 9.7], [8.64, 7.55, 5.84], [3.88, 7.29, 3.24], [7.18, 3.79, 1.83], [0.69, 3.59, 7.52], [5.31, 3.47, 6.31], [1.44, 6.7, 3.03], [1.78, 4.15, 2.32], [8.24, 4.33, 10.88], [7.48, 1.66, 10.91], [7.39, 3.26, 4.86], [10.2, 2.75, 10.7], [5.47, 4.91, 3.95], [8.1, 5.71, 7.54], [2.96, 5.03, 4.58], [5.06, 7.88, 8.24], [7.75, 2.79, 8.33], [5.78, 3.91, 9.53], [2.36, 2.23, 5.57], [10.74, 7.53, 9.23]], "Ta": [[8.86, 2.35, 4.07], [2.47, 9.62, 10.67], [8.6, 2.7, 0.85], [5.03, 8.51, 4.28], [4.64, 5.11, 5.68], [6.31, 1.87, 5.76], [0.2, 3.94, 9.54], [7.73, 4.52, 9.09], [6.54, 5.37, 2.52], [9.01, 10.86, 2.4], [8.45, 7.69, 4.0], [1.82, 6.56, 5.01], [0.67, 6.83, 10.59], [1.9, 2.18, 7.43], [3.33, 2.69, 1.34], [6.89, 7.3, 7.43], [2.99, 5.69, 2.25], [3.6, 0.75, 4.74], [0.23, 1.15, 11.02], [3.13, 7.11, 7.99], [5.54, 7.28, 10.59], [4.0, 4.23, 9.33], [1.46, 9.92, 6.18], [7.5, 0.96, 9.13]]}}, "density": {"method": "The volume that VASP's r²SCAN+rVV10 gave after the learned potential's quench.", "known_error": "It was 4% from the measured density (root mean square) in 45 oxide glasses and dense films.", "g_per_cm3": 7.81}, "thermal_conductivity": {"method": "Calculated by the harmonic theory of Allen and Feldman, in r²SCAN+rVV10 without spin, by our plane-wave PAW DFT code. That relaxed the cell's atoms again at its volume, to 0.003 eV/Å, and found its force constants by perturbation theory, at 500 eV and Γ. They were interpolated to 4×4×4 wavevectors, with the long-ranged forces of the Born charges. A mode's diffusivity sums its couplings to the others by the heat flux, and we gave that sum's delta function a Gaussian's standard deviation of 1 meV, which is four spacings of the lower half of the modes. The modes have Bose–Einstein statistics, and the structure is frozen at every temperature. Anharmonicity, the long free paths of sound waves, any electrons' heat and a film's interfaces are left out.", "known_error": "It usually reads low, and it failed its check on films. For about 55 bulk oxide glasses at room temperature, it gave a median 0.8 of the measured value, and 0.65 to 1.1 for eight in ten. About a quarter of those were measured as diffusivities, which we multiplied by our own heat capacities. For 19 oxide and nitride films the median was 0.8 too, but that range was 0.5 to 1.6, and it predicted the changes between one laboratory's films no better than assuming none. In–Zn and In–Ga–Zn oxides read 0.45 to 0.75, and no oxide of Hf or Zr could be checked. Other temperatures are nearly unchecked, and the cold values can be much lower still, as Si₃N₄'s was at 100 K.", "cautions": ["Some of these results are doubtful; see the notes after them."], "at_300_k_w_per_m_k": 0.726, "along_x_y_and_z_at_300_k_w_per_m_k": [0.74, 0.724, 0.714], "by_temperature_w_per_m_k": {"100 K": 0.388, "150 K": 0.516, "200 K": 0.609, "250 K": 0.677, "300 K": 0.726, "400 K": 0.79, "500 K": 0.826, "600 K": 0.848}, "notes_on_the_results": {"cautions": ["In this cell, some interpolated modes away from Γ are imaginary, and are left out."]}}, "dielectric_response": {"method": "Perturbation theory in r²SCAN+rVV10 by our DFT code, on a shifted 2×2×2 mesh, with the ions' part from the harmonic modes at Γ. One soft mode can dominate that part in a cell.", "known_error": "These weren't themselves checked against measurements. In 356 oxide cells both constants were a median 2% above those of a method in VASP, whose static constant erred by about 25% against measured oxides. That one was 1.6 to 1.8 times too high for five of nine films with much La or Zr, and only 0.4 to 0.6 of the four highest measured constants, those of Nb₂O₅, SrTa₂O₆, LaLuO₃ and a bismuth borate.", "electronic_dielectric_constant": 4.44, "static_dielectric_constant": 24.6, "mean_born_charges_e": {"La": 4.51, "O": -2.47, "Ta": 5.9}}, "run_times": ["r²SCAN+rVV10 relaxation, perturbation theory with a field and Allen–Feldman sums in our DFT code (104 atoms): 493 s on 16 vCPUs (AMD EPYC)."]}